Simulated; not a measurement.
{"formula": "Li3Al2", "space_group": "R-3m", "property": "electron–phonon coupling and superconductivity", "method": {"name": "Harmonic phonons and their coupling to the electrons by linear response in r²SCAN, without spin–orbit coupling, and then the isotropic Eliashberg equations, with an assumed μ* of 0.13, the conventional value (arXiv:cond-mat/9604124), which we take at the phonons' root mean square energy", "program": "dft", "known_error": "In our tests on 39 superconductors it gave 0.3 to 5.5 times the measured transition temperature, and typically 1.3 times, on 20 its λ was typically 1.5 times the value inferred from experiment, and a few metals that hardly superconduct, or don't, got transitions of up to 12 K."}, "notes": ["The mesh of phonons stands for a supercell 14 Å wide. The electrons' smearing of 0.4 eV, with which the phonons were calculated, can hide a weak charge-density wave. For the sums over the Fermi surface, the phonons and their coupling were interpolated onto a much denser mesh.", "A transition temperature of zero means that none was found down to 0.1 K."], "caution": "Some of these results are doubtful; see the notes after them.", "values": {"electron_phonon_coupling_lambda": 0.28, "lambda_by_the_element_that_moves": {"Li": 0.13, "Al": 0.15}, "three_lowest_branches_share_of_lambda_percent": 39, "most_strongly_coupled_share_of_the_zone_that_gives_half_of_lambda_percent": 43, "superconducting_temperature_K": 0.0, "superconducting_temperature_at_other_mu_star_K": {"0.10": 0, "0.16": 0}, "superconducting_temperature_anisotropic_K": 0.0, "sommerfeld_coefficient_with_phonon_enhancement_mJ_per_K2_per_mol_of_formula_units": 2.8, "states_of_both_spins_at_fermi_level_per_eV_per_atom": 0.18, "plasma_energy_eV": 5.3, "root_mean_square_fermi_speed_1e6_m_per_s": 0.98, "coupling_weighted_logarithmic_mean_phonon_energy_meV": 25, "coupling_weighted_root_mean_square_phonon_energy_meV": 31, "lambda_times_mean_square_phonon_energy_meV2": 260, "phonon_energy_below_which_half_of_lambda_lies_meV": 25, "highest_phonon_energy_meV": 50}, "structure": {"cell": {"a": 4.45, "c": 14.153}, "sites": [["Li", "3a", 0, 0, 0], ["Li", "6c", 0, 0, 0.4032], ["Al", "6c", 0, 0, 0.1961]], "relaxed_in": "r²SCAN", "starting_structure": "a calculated one from the Materials Project"}, "ground_state": {"method": "r²SCAN", "program": "dft", "energy_above_hull_meV_per_atom": 0, "magnetic_order": "none"}, "notes_on_the_results": {"notes": ["With an eighth of the points on the mesh for the Fermi surface, λ comes out within 1%. The full mesh's density of states is within 3% of the converged one. The phonons' own mesh wasn't refined. The phonons were calculated directly at none of the wavevectors that would double the primitive cell, so an instability there could be missed."]}, "run_times": {"this_property": ["r²SCAN single point, 2 runs (5 atoms): 4 s (100 k-points) and 4 s (11×11×11 k-mesh) on 4 vCPUs (AMD EPYC).", "r²SCAN relaxation (5 atoms, 675 k-points, 5 steps): 8 s on 4 vCPUs (AMD EPYC).", "r²SCAN DFPT electron–phonon coupling with its ground state, Boltzmann resistivity and Eliashberg equations (5 atoms, 675 k-points, 25-point q-mesh, 12,800-point fine k- and q-mesh): 30 min on 16 vCPUs (AMD EPYC).", "Together these used 8.0 vCPU-hours."]}}